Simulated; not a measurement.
{"formula": "CaNi3(CO3)4", "space_group": "R32", "property": "electronic permittivity and Born charges", "method": {"name": "HSE06 perturbation theory, with the ions held, on the structure from r²SCAN+U (U = 2.4 eV on Ni), in its magnetic order and averaged over that order's domains", "program": "dft", "known_error": "In our tests of HSE06 on 15 magnetic insulators, beside four in which it gave no value or didn't finish, the electronic permittivity was typically 6% from the measured one, and no crystal's mean error was much over 10%, except in two compounds of Eu, whose values were 20 and 51% too high."}, "notes": ["The indices and the reflectance, at normal incidence, hold well below the gap and above the vibrations, and the polarisability is by Clausius and Mossotti's relation. A single permittivity is a mean over directions, and the single index and the reflectance follow from the mean electronic permittivity. The principal indices are listed lowest first, and the birefringence is their spread.", "Tensors have x along a and y in the plane of a and b, and a Born tensor is that of the atom at its site's listed position, with a row for each direction of the field. An element's sites are numbered in the structure's order.", "The structure's stability wasn't tested in HSE06.", "The remaining notes are on the crystal's structure and ground state.", "In our tests on oxides of divalent Mn or Ni, the gap in r²SCAN with a U was mostly too narrow, by up to 1.8 eV.", "r²SCAN+U can choose the wrong magnetic order, or give one to a crystal that really has none."], "caution": "The crystal's structure or ground state is in some doubt; see the notes after the results.", "values": {"electronic_permittivity": 3.09, "refractive_index": 1.76, "principal_refractive_indices": [1.617, 1.826, 1.826], "birefringence": 0.209, "reflectance_below_the_gap": 0.076, "electronic_polarisability_Å3_per_formula_unit": 19.6, "electronic_permittivity_tensor": [[3.33, 0, 0], [0, 3.33, 0], [0, 0, 2.61]], "born_charges_e": [{"site": "Ca", "mean": 2.45, "tensor": [[2.48, 0, 0], [0, 2.48, 0], [0, 0, 2.4]]}, {"site": "Ni", "mean": 2.32, "tensor": [[2.42, 0, 0], [0, 2.34, -0.06], [0, -0.02, 2.2]]}, {"site": "C1", "mean": 2.52, "tensor": [[3.6, 0, 0], [0, 3.6, 0], [0, 0, 0.35]]}, {"site": "C2", "mean": 2.43, "tensor": [[3.45, 0, 0], [0, 3.31, 0.17], [0, 0.36, 0.53]]}, {"site": "O1", "mean": -1.64, "tensor": [[-2.85, 0, 0], [0, -1.17, -0.2], [0, -0.18, -0.9]]}, {"site": "O2", "mean": -1.63, "tensor": [[-2.9, 0, 0], [0, -1.1, -0.29], [0, -0.17, -0.89]]}, {"site": "O3", "mean": -1.57, "tensor": [[-2.63, 0.01, -0.19], [-0.12, -1.15, -0.2], [-0.3, -0.16, -0.93]]}]}, "structure": {"cell": {"a": 9.466, "c": 7.713}, "sites": [["Ca", "3a", 0, 0, 0], ["Ni", "9d", 0.5435, 0, 0], ["C", "3b", 0, 0, 0.5], ["C", "9e", 0.4547, 0, 0.5], ["O", "9e", 0.5913, 0, 0.5], ["O", "9e", 0.8643, 0, 0.5], ["O", "18f", 0.0109, 0.2078, 0.1823]], "relaxed_in": "r²SCAN+U (U = 2.4 eV on Ni)", "starting_structure": "a calculated one from the Open Quantum Materials Database"}, "ground_state": {"method": "r²SCAN+U", "program": "dft", "energy_above_hull_meV_per_atom": 22, "magnetic_order": "ferrimagnetic", "kind_of_order_is_decided_in_this_method": false}, "notes_on_the_results": {"notes": ["The remaining notes are on the crystal's structure and ground state.", "The magnetic order is undecided, since the lowest states are too close to rank with confidence.", "The gap depends on the order: in r²SCAN+U and on the same k-points, another state, with opposed spins and no net moment, has a gap that is 0.20 eV wider."]}, "run_times": {"this_property": ["HSE06 single point (20 atoms, 3×3×3 k-mesh, spin-polarised): 37 s on 16 vCPUs (AMD EPYC).", "HSE06 DFPT permittivity and Born charges with their ground state (20 atoms, 3×3×3 k-mesh, further k-points of its own for the field's response, spin-polarised): 2.9 min on 32 vCPUs (AMD EPYC).", "Together these used 1.7 vCPU-hours."]}}